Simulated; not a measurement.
{"film": "amorphous In–Zn oxide (In:Zn = 1:2)", "defect": "one added H", "method": "Plane-wave PAW DFT in VASP 6.6.1, with the potentials In_d, Ga_d_GW, Zn, O and H, at 450 eV, in a periodic amorphous cell of about 72 metal atoms, made self-consistent at the one k-point (¼, ¼, ¼). Each run begins with a rough one in PBEsol, which in a charged cell gives a BRMIX warning, as it starts from neutral atoms. Every run is a single point at a structure that r²SCAN relaxed in our DFT code, in a cell that a learned potential had quenched. A defect's structure is a minimum from a search about one site. It needn't be the lowest there, nor its charge the stable one. The cell has one defect for about 100 O, and a uniform background cancels any charge. Its O are matched to the perfect film's by the least movement, which also names any vacant site, and a distance from the defect is from the nearest of that site and its H. r²SCAN and LAK are meta-GGAs, and HSE06 is a screened hybrid. A shift is a core electron's binding energy, as XPS sees it, less its element's mean in the perfect cell. An initial-state shift has no hole, and is that of the depth of r²SCAN's 1s level, for the metals too. A shift with the hole comes from the cost in total energy of taking an electron from one atom's O 1s, In 3d, Ga 2p or Zn 2p shell and out of the cell, while the valence electrons relax, without spin, and the atoms and the other core electrons are held. That cost less the 1s level's depth is set against its mean over eight O, or two atoms of that metal, drawn at random from the perfect cell, and the difference is added to the initial-state shift. A defect's cell is aligned with the perfect one on the levels of the half of the atoms that lie furthest from the defect. The atoms described are any hydroxyl's O, the nearest metal to any H on metal and, where electrons are trapped, the nearby metal or pair of metals whose spheres gain most s electrons in r²SCAN. Beside an H, those must also match the metals that hold the electrons in our DFT code. If that leaves no O or no metal, the most changed one is added, which is that within 4 Å whose 1s level the defect moves most, up or down. In, Ga and Zn count as bonded to O within 2.65, 2.35 and 2.5 Å, and to H within 2.45, 2.2 and 2.25, and H to O within 1.3.", "film's_making": "The film is modelled by 7 cubic, periodic and stoichiometric cells of 156 atoms, with no surface and no hydrogen of their own. A learned potential cooled each from a melt, at 10 K/ps from 1,900 to 700 K, at no pressure. 1 more of this film's cells was dropped for beginning to crystallise. r²SCAN relaxed the cells to zero pressure, though a cube keeps a shear stress of about 1 GPa, and aged them: it put a vacancy (neutral, and +2) or a proton at each O, or a hydride beside each metal atom, relaxed, undid that and relaxed again, and kept any form that was over 0.04 eV lower with no O–O or metal–metal bond. A wider search can still find lower ones. A sputtered or ALD film isn't made so, and its structure may differ.", "known_errors": "An initial-state shift can have the wrong sign beside a defect: in our first 450 or so defects, r²SCAN's hole added 0.4 to 1.0 eV at a hydroxyl, and took 0.3 to 1.0 eV from a metal with trapped electrons, 0.2 ± 0.1 from a hydride's metal and 0.1 ± 0.2 from an O beside a vacancy. Beside a charged defect that was alone, with no free carriers, the shifts would be roughly 0.2 eV higher for each positive charge and lower for each negative one, which can be 100% of them, and that isn't added. The few drawn atoms leave the zero of the shifts with a hole unsure by about 0.04 eV, or 8% of a shift of 0.5 eV. In five defects' cells, a cutoff of 600 eV or four k-points moved r²SCAN's shifts by at most 0.01 eV, or 2% of their mean size. Between gases, such shifts were within about 5% of those of PySCF with all electrons, though each metal had only two or three gases. No larger cell was tried, and no second code has repeated a film.", "lab_check": "Against hydroxyls' measured O 1s shifts in eight crystalline hydroxides and oxyhydroxides, r²SCAN's were 14% (0.16 eV) off on average, mostly too small, which passes our bar of 25%. LAK's and HSE06's were 12% off. In amorphous InGaZnO₄, ZnGa₂O₄ and ZnAl₂O₄, seven separations of O 1s from a metal's line, less the same in that metal's own oxide, were 92% (0.23 eV) off in r²SCAN, which misses that bar, though the sources themselves scatter by 0.1 to 0.3 eV. The shifts of metal–metal bonds in GaSe and InSe had the right sign and were 33% too small, but are too few for a test. No shift at a vacancy or a hydride was checked.", "series": "XPS shifts: added H atoms in amorphous In–Zn oxide (In:Zn = 1:2)", "cell": {"name": "cell 2, site 115", "atoms_with_no_defect": "In24 Zn48 O84", "side_Å": 12.53, "film's_density_g/cm³": 6.17}, "charge": "−1", "hydrogen_is": "a hydroxyl", "atoms_within_4_Å_of_the_defect_or_described_below,_by_their_numbers_in_this_cell,_xyz_in_Å": "H 156: 0.00 0.00 0.00; O 130: -0.79 -0.55 -0.18; O 83: 1.06 1.33 0.38; Zn 70: -0.72 2.31 0.37; Zn 61: -1.36 -1.70 1.28; In 15: 0.76 0.28 2.42; O 147: 0.08 -0.40 -2.53; In 17: 1.58 1.02 -1.77; In 5: -0.10 -2.28 -1.59; In 11: -1.75 0.69 -2.09; O 127: -1.01 1.49 2.30; O 114: -0.31 2.33 -1.83; O 92: 0.29 -1.86 2.36; O 139: -2.62 1.64 -0.17; O 141: 2.61 -0.58 1.60; O 91: -1.61 -3.07 -0.11; O 75: 1.37 -3.17 -0.43; O 115: 2.82 -0.82 -1.92; Zn 52: -2.94 0.95 1.68; In 8: 3.07 1.64 1.01; O 138: -2.91 -0.94 2.13; In 6: 3.14 -2.16 -0.21; O 145: -2.56 -1.38 -2.56; In 7: 1.16 -3.71 -3.97", "about_this_form": ["A wider search in r²SCAN has since found a lower form at this site and charge.", "In r²SCAN this form's highest filled level lies over the conduction edge or within 0.3 eV of it, so in a larger cell the band may take its electrons.", "Its H is bonded as at charge +1, and metals nearby trap the two further electrons. Except in Ga-rich films with no In, such forms nearly always lie over their site's form at +1 in HSE06, even with the Fermi level at the conduction edge.", "The film doesn't go back once this defect is undone, so its changes include a lasting rearrangement."], "atoms": [{"line": "O 1s of atom 130", "is": "a hydroxyl's O", "neighbours_(and_how_many_O_each_metal_has)": "Zn at 1.94 Å (4 O), In at 2.33 Å (4 O), In at 2.47 Å (7 O); H at 0.976 Å", "from_the_defect_Å": 0.98, "in_the_perfect_film": "In at 2.08 Å (5 O), Zn at 2.10 Å (4 O), In at 2.18 Å (6 O), In at 2.40 Å (6 O)", "moved_from_there_Å": 0.65, "initial-state_shift_in_r²SCAN_eV": 0.0, "of_which_the_change_from_the_perfect_film_eV": -0.03, "shift_with_the_hole_eV": {"r²SCAN": 0.69, "LAK": 0.82, "HSE06": 0.64}}, {"line": "In 3d of atom 7", "is": "a metal with a share of the trapped electrons", "neighbours": "O at 2.14, 2.19, 2.31 and 2.33 Å; nearest metal Zn at 2.87 Å", "from_the_defect_Å": 5.55, "in_the_perfect_film": "O at 2.08, 2.13, 2.14, 2.20 and 2.24 Å; nearest metal Zn at 2.88 Å", "moved_from_there_Å": 0.34, "s_electrons_gained_in_r²SCAN": 0.11, "initial-state_shift_in_r²SCAN_eV": 0.23, "of_which_the_change_from_the_perfect_film_eV": 0.11, "shift_with_the_hole_eV": {"r²SCAN": -0.46, "LAK": -0.48, "HSE06": -0.56}}, {"line": "In 3d of atom 5", "is": "a metal with a share of the trapped electrons", "neighbours": "O at 2.07, 2.11, 2.26 and 2.33 Å; nearest metal In at 3.05 Å", "from_the_defect_Å": 2.78, "in_the_perfect_film": "O at 2.03, 2.04, 2.08, 2.22 and 2.35 Å; nearest metal Zn at 2.86 Å", "moved_from_there_Å": 0.42, "s_electrons_gained_in_r²SCAN": 0.07, "initial-state_shift_in_r²SCAN_eV": 0.07, "of_which_the_change_from_the_perfect_film_eV": 0.28, "shift_with_the_hole_eV": {"r²SCAN": -0.53, "LAK": -0.59, "HSE06": -0.63}}], "other_atoms_within_4_Å": {"columns": "the atom (and its neighbours), its distance from the defect in Å, its initial-state shift in r²SCAN, and the change in that from the perfect film, in eV", "rows": ["O 83 (In3Zn) 1.74 0.02 0.22", "Zn 70 (5 O) 2.45 -0.26 0.09", "Zn 61 (4 O) 2.52 -0.09 -0.28", "In 15 (6 O) 2.55 0.34 0.07", "O 147 (In3Zn, was In2Zn2) 2.56 -0.70 -0.78", "In 17 (6 O) 2.58 -0.21 -0.24", "In 11 (7 O, was 6 O) 2.81 0.03 0.03", "O 127 (InZn3) 2.93 0.11 0.07", "O 114 (In3Zn2) 2.98 -0.43 -0.11", "O 92 (In2Zn2) 3.02 0.01 -0.03", "O 139 (In2Zn2) 3.10 -0.34 -0.06", "O 141 (In4) 3.11 -0.38 0.07", "O 91 (InZn3) 3.47 -0.01 -0.14", "O 75 (In2Zn) 3.47 -0.59 -0.13", "O 115 (In3Zn) 3.51 -0.40 -0.34", "Zn 52 (4 O) 3.52 -0.35 0.05", "In 8 (6 O) 3.63 0.18 0.14", "O 138 (InZn2) 3.73 -0.04 0.04", "In 6 (6 O) 3.82 -0.46 -0.16", "O 145 (In2Zn2) 3.88 0.22 0.20"]}, "initial-state_shifts_in_r²SCAN_of_the_cell's_83_O_other_than_a_hydroxyl's": {"mean_change_from_the_perfect_film_of_the_12_within_4_Å_eV": -0.08, "greatest_eV": {"here": 0.78, "at_the_same_sites_in_the_perfect_film": 0.76}, "number_over_+0.8_eV": {"here": 0, "at_the_same_sites_in_the_perfect_film": 0}}, "rough_addition_to_the_shifts_beside_the_defect_if_it_were_alone,_with_no_background_or_free_carriers,_as_a_point_charge_in_the_film's_calculated_static_permittivity_eV": -0.2, "mean_seconds_for_one_hole_on_16_vCPUs,_with_the_last_two_starting_from_r²SCAN's_orbitals": {"the start in PBEsol": 208, "r²SCAN": 349, "LAK": 349, "HSE06": 2043}, "run_times": ["r²SCAN ground state, with core levels and field gradients, in VASP, 2 runs (156 to 157 atoms): 408 to 508 s each on 16 vCPUs (AMD EPYC, Intel Xeon).", "single points with a core hole in r²SCAN, then LAK, then HSE06, in VASP, 3 runs (157 atoms): 2,445 to 3,634 s each on 16 vCPUs (AMD EPYC, Intel Xeon).", "LAK ground state, with core levels and field gradients, in VASP (157 atoms): 700 s on 16 vCPUs (Intel Xeon).", "HSE06 ground state, with core levels and field gradients, in VASP (157 atoms): 2,744 s on 16 vCPUs (AMD EPYC)."]}